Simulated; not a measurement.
{"formula": "BaCaCoN2", "space_group": "C2/m", "property": "band gap", "method": {"name": "HSE06, without phonons or spin–orbit coupling", "program": "dft", "known_error": "In our tests on 44 magnetic insulators of 3d metals, HSE06 missed the measured gap, mostly an edge of absorption, by 0.7 eV on average, and was usually too wide."}, "notes": ["HSE06's band edges were sought on its k-mesh, at points where the ground state's bands lie at or near their edges, and where its own levels pointed to a narrower gap. So a place that symmetry doesn't fix is usually taken from those bands, and is only rough.", "HSE06 can open a false gap in a magnetic chalcogenide, pnictide or intermetallic compound of V, Cr, Fe, Co or Ni that is really a metal, or make a real gap far too wide: in one of our tests three times the measured one.", "Coordinates of k are in the reciprocal axes of the conventional cell.", "The remaining notes are on the crystal's structure and ground state.", "r²SCAN can choose the wrong magnetic order, or give one to a crystal that really has none."], "values": {"band_gap_eV": 1.61, "gap_type": "indirect, but nearly direct", "valence_top_at": "near k = (0, 0, 0.33)", "conduction_bottom_at": "Γ", "least_direct_gap_eV": 1.62, "least_direct_gap_at": "Γ"}, "structure": {"cell": {"a": 12.261, "b": 4.959, "c": 8.224, "beta": 130.26}, "sites": [["Ba", "4i", 0.0839, 0, 0.3607], ["Ca", "4i", 0.3094, 0, 0.1632], ["Co", "4i", 0.3733, 0, 0.8794], ["N", "4i", 0.1929, 0, 0.7877], ["N", "4i", 0.4878, 0, 0.8111]], "relaxed_in": "r²SCAN", "starting_structure": "a calculated one, made by putting other elements into a structure from the Materials Project or the Crystallography Open Database and relaxing it with the learned potential PET-OMat"}, "ground_state": {"method": "r²SCAN", "program": "dft", "energy_above_hull_meV_per_atom": 55, "band_gap_eV": 0.39, "magnetic_order": "antiferromagnetic"}, "run_times": {"this_property": ["HSE06 single point with band energies (10 atoms, 45 k-points, bands at 7 k-points, spin-polarised): 1.9 min on 16 vCPUs (Intel Xeon)."]}}